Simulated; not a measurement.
{"formula": "KLiFe2Br8", "space_group": "P-3", "property": "electric field gradients and quadrupole couplings", "method": {"name": "r²SCAN+U+rVV10 (U = 2.5 eV on Fe)", "program": "dft", "known_error": "In our tests on 74 crystals, none a known magnet or with a U, 83 quadrupole couplings lay typically 10% from the measured ones, but small ones can be far off, and in four salts with nearly degenerate d orbitals Fe's Mössbauer splittings were mostly 1.6 to 3 times too large."}, "notes": ["The gradients are for atoms at rest. Vzz is the tensor's principal value of largest size. A coupling is the size of eQVzz/h, for the isotope's tabulated quadrupole moment Q (Stone, IAEA, INDC(NDS)-0833, 2021). A site's number counts its element's sites in the structure's order.", "The gradients are those of the magnetic state, whose order, uneven filling of the orbitals or slight distortion can give a site a gradient or an asymmetry that the structure's symmetry forbids. Where it makes a site's atoms differ, the largest is given. An NQR line leaves out the hyperfine field of that order, which would split it.", "The remaining notes are on the crystal's structure and ground state.", "In our tests on five chlorides and bromides, the gap in r²SCAN with a U was up to 1.5 eV too narrow.", "r²SCAN+U+rVV10 can choose the wrong magnetic order, or give one to a crystal that really has none."], "values": {"sites": {"K": {"Vzz_1e21_V_per_m2": -0.146, "asymmetry": 0.11, "isotope": "39K", "quadrupole_coupling_size_MHz": 0.213, "highest_NQR_line_MHz": 0.107}, "Li": {"Vzz_1e21_V_per_m2": 0.0}, "Fe": {"Vzz_1e21_V_per_m2": 0.143, "asymmetry": 0.21}, "Br1": {"Vzz_1e21_V_per_m2": 20.5, "asymmetry": 0.01, "Vzz_axis": "along c (towards a neighbouring Fe)", "isotope": "79Br", "quadrupole_coupling_size_MHz": 153, "highest_NQR_line_MHz": 76.3}, "Br2": {"Vzz_1e21_V_per_m2": 21.4, "asymmetry": 0.06, "Vzz_axis": "towards a neighbouring Fe", "isotope": "79Br", "quadrupole_coupling_size_MHz": 160, "highest_NQR_line_MHz": 80.0}}}, "structure": {"cell": {"a": 6.629, "c": 9.371}, "sites": [["K", "1a", 0, 0, 0], ["Li", "1b", 0, 0, 0.5], ["Fe", "2d", "1/3", "2/3", 0.2534], ["Br", "2d", "1/3", "2/3", 0.0031], ["Br", "6g", -0.0045, 0.324, 0.326]], "relaxed_in": "r²SCAN+U+rVV10 (U = 2.5 eV on Fe)", "starting_structure": "a calculated one from the Alexandria database"}, "ground_state": {"method": "r²SCAN+U+rVV10", "program": "dft", "energy_above_hull_meV_per_atom": 21, "magnetic_order": "antiferromagnetic"}, "notes_on_the_results": {"notes": ["By Löwdin's projections, Br1's p orbital along the axis of Vzz holds 1.71 electrons, and the two across it 1.90 each on average; Br2's p orbital along the axis of Vzz holds 1.72 electrons, and the two across it 1.90 each on average. These counts move charge from anions to cations, so they compare only between sites with like neighbours, and to about 0.03 electron. In our tests an imbalance of under 0.2 electron followed the gradient poorly.", "At Li, Vzz is under 0.005 in size, and is counted as zero."]}, "run_times": {"this_property": ["r²SCAN+U+rVV10 single point with electric field gradients (24 atoms, 72 k-points, spin-polarised): 36 s on 16 vCPUs (AMD EPYC).", "r²SCAN+U+rVV10 single point (24 atoms, 72 k-points, spin-polarised): 54 s on 16 vCPUs (AMD EPYC).", "Together these used 24 vCPU-minutes."]}}